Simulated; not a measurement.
{"formula": "TlBrCl4", "space_group": "C2/c", "property": "spin–orbit splittings at the band edges", "method": {"name": "r²SCAN with spin–orbit coupling", "program": "dft", "known_error": "In our tests on 11 semiconductors with no atom heavier than tellurium, r²SCAN's split-off energies were typically 5% under the measured ones (in Carrier and Wei, arXiv:cond-mat/0403409), while its gaps are usually too narrow, and its spin splittings have had only one test against measurement (Sakano et al., arXiv:1205.3005)."}, "notes": ["The bands, and so the gap, were made self-consistent with spin–orbit coupling, with no atom moved.", "The crystal has an inversion, which with time reversal keeps every level twofold, so no band's spins are split.", "Coordinates of k are in the reciprocal axes of the conventional cell.", "The remaining notes are on the crystal's structure and ground state.", "The gap of a halide in r²SCAN+rVV10 is typically 25 to 35% too narrow, by our tests."], "values": {"r²SCAN_gap_without_the_coupling_eV": 1.9, "r²SCAN_gap_with_the_coupling_eV": 1.9, "valence_top_at": "near k = (0.01, 0.22, 0.21)", "conduction_bottom_at": "Γ", "valence_spin_splitting_meV": 0, "valence_spin_splitting_coefficient_α_eV_Å": 0, "conduction_spin_splitting_meV": 0, "conduction_spin_splitting_coefficient_α_eV_Å": 0}, "structure": {"cell": {"a": 6.847, "b": 17.719, "c": 6.489, "beta": 95.64}, "sites": [["Tl", "4e", 0, 0.0542, 0.25], ["Br", "4e", 0, 0.6614, 0.25], ["Cl", "8f", 0.1797, 0.1621, 0.0664], ["Cl", "8f", 0.2297, 0.0451, 0.5916]], "relaxed_in": "r²SCAN+rVV10", "starting_structure": "a calculated one from the Alexandria database"}, "ground_state": {"method": "r²SCAN+rVV10", "program": "dft", "energy_above_hull_meV_per_atom": 43, "magnetic_order": "none"}, "notes_on_the_results": {"notes": ["Without the coupling, neither edge is a threefold level that lies clear of the other bands, so no split-off energy is given."]}, "run_times": {"this_property": ["r²SCAN single point, 2 runs (12 atoms): 10 s (24 k-points) and 27 s (108 k-points) on 4 vCPUs (Intel Xeon).", "r²SCAN single point with band energies (12 atoms, 24 k-points, bands at 81 k-points): 8 s on 16 vCPUs (AMD EPYC).", "r²SCAN single point with band energies (12 atoms, 24 k-points, bands at 15 k-points): 16 s on 4 vCPUs (Intel Xeon).", "r²SCAN+SOC single point with band energies (12 atoms, 24 k-points, with a search for the band edges over many further k-points): 22 s on 16 vCPUs (AMD EPYC).", "Together these used 12 vCPU-minutes."]}}